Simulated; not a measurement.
{"formula": "La3Ag2Al", "space_group": "P-3m1", "property": "magnetic ground state among collinear orders", "method": {"name": "r²SCAN", "program": "dft", "known_error": "On metals with no moment on V to Ni or in an f shell in our tests, it told rightly whether a magnet has a net moment or is an antiferromagnet in 4 of 7, gave moments to 7 of 18 that have no magnetic order, and made weak magnets' moments several times too large. Its competing phases and elements may have used any of our builds. Put on one zero, their energies agreed within 0.13 meV per atom in nine of ten, but about one magnetic run in fifty ended in another state."}, "notes": ["The moments are spins alone, and a site's is that within a sphere whose radius is about 0.4 of its atom's shortest bond.", "A label such as La1 counts that element's sites, in the structure's order.", "The polarisation is averaged over about 0.1 eV."], "caution": "Some of these results are doubtful; see the notes after them.", "values": {"magnetic_order": "ferromagnetic", "kind_of_order_is_decided_in_this_method": false, "net_moment_μB_per_formula_unit": 0.29, "magnetisation_T": 0.02, "site_moments_μB": {"La1": 0.04, "La2": 0.07}, "spin_polarisation_at_fermi_level_percent": 11, "list_of_orders": [{"order": "parallel spins", "energy_meV_per_magnetic_atom": 0}, {"order": "no moments", "energy_meV_per_magnetic_atom": 0.5}]}, "structure": {"cell": {"a": 5.406, "c": 13.274}, "sites": [["La", "2c", 0, 0, 0.2512], ["La", "2d", "1/3", "2/3", 0.0807], ["La", "2d", "1/3", "2/3", 0.5813], ["Ag", "1a", 0, 0, 0], ["Ag", "1b", 0, 0, 0.5], ["Ag", "2d", "1/3", "2/3", 0.3268], ["Al", "2d", "1/3", "2/3", 0.8306]], "relaxed_in": "r²SCAN", "starting_structure": "a calculated one from the Alexandria database"}, "ground_state": {"method": "r²SCAN", "program": "dft", "energy_above_hull_meV_per_atom": 38}, "notes_on_the_results": {"notes": ["By their coarse meshes of k-points, the list's energies can be several meV off.", "Another structure of this formula, one from Alexandria in space group P4/mmm, lies 12 meV per atom below the crystal.", "The magnetic order is undecided, since the lowest states are too close to rank with confidence. The values are for one of them. DFT often gives a metal weak moments that the real one lacks, so this one's may not be real.", "This is the lowest state found from seven collinear starts. The list's distances and energies, per magnetic atom, are from rougher runs with fewer k-points, on the structure relaxed from parallel spins. With the full k-points, and relaxed only where that promised a gain, the best other state lies 0.7 meV per magnetic atom higher. The atoms that count as magnetic here are 2/3 of the La."]}}